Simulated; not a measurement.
{"formula": "Sr2Zn3In4Ga", "space_group": "P-4m2", "property": "relaxed structure and formation energy", "method": {"name": "r²SCAN", "program": "dft", "known_error": "On alloys and other crystals with few anions or none in our tests, it missed measured formation enthalpies by 0.05 eV per atom and volumes by 1.5% on average. Its competing phases and elements may have used any of our builds. Put on one zero, their energies agreed within 0.13 meV per atom in nine of ten, but about one magnetic run in fifty ended in another state."}, "notes": ["A learned potential took the relaxation's first steps, and DFT finished it. No distortion of lower symmetry was looked for, except any that an order of spins or orbitals brings, so the crystal may be unstable against one.", "The hull is built from a list of measured and predicted phases of these elements, in the same method. Most of those were relaxed by a learned potential and then loosely by DFT, which in a few left the potential's cell as it was.", "The states at the Fermi level are averaged over about 0.1 eV.", "A label such as Zn1 counts that element's sites, in the structure's order.", "Our list of phases has no other structure of this formula, so none was compared."], "values": {"formation_energy_eV_per_atom": -0.388, "energy_above_hull_meV_per_atom": 38, "cohesive_energy_eV_per_atom": 2.43, "band_gap_eV": 0.0, "states_at_fermi_level_per_eV_per_atom": 0.32, "unenhanced_sommerfeld_coefficient_mJ_per_K2_per_mol_of_atoms": 0.76, "density_g_per_cm3": 6.23, "volume_Å3_per_atom": 24.0, "magnetic_order": "none", "dimensions_of_bonding": 3, "is_polar": false, "nearest_neighbours_Å": {"Zn–In": 2.64, "In–Ga": 2.76, "Sr–In": 3.46}, "neighbours": {"Sr": "8 In (4 at 3.46 and 4 at 3.73 Å), 6 Zn (4 at 3.47 and 2 at 3.67 Å) and 2 Ga at 3.67 Å", "Zn1": "4 In at 2.76 Å, 4 Ga at 3.21 Å and 4 Sr at 3.67 Å [distorted cuboctahedron]", "Zn2": "5 In (1 at 2.64 and 4 at 2.79 Å) and 4 Sr at 3.47 Å", "In1 and In2": "4 Zn at 2.79 Å, 4 In at 3.21 Å and 4 Sr at 3.73 Å [distorted cuboctahedron]", "In3": "3 Zn (1 at 2.64 and 2 at 2.76 Å), 2 Ga at 2.76 Å and 4 Sr at 3.46 Å", "Ga": "4 In at 2.76 Å, 4 Zn at 3.21 Å and 4 Sr at 3.67 Å [distorted cuboctahedron]"}, "lowest_mixture_of_other_formulas": [{"formula": "SrZnIn3", "space_group": "I4mm", "share_of_atoms": 0.419, "formation_energy_eV_per_atom": -0.421, "structure_is_from": "the Materials Project"}, {"formula": "Sr4Zn51", "space_group": "R-3", "share_of_atoms": 0.233, "formation_energy_eV_per_atom": -0.219, "structure_is_from": "the Materials Project"}, {"formula": "SrIn2", "space_group": "P6_3/mmc", "share_of_atoms": 0.223, "formation_energy_eV_per_atom": -0.621, "structure_is_from": "the Materials Project"}, {"formula": "SrGa4", "space_group": "I4/mmm", "share_of_atoms": 0.125, "formation_energy_eV_per_atom": -0.479, "structure_is_from": "the Materials Project"}], "energy_above_that_mixture_meV_per_atom": 38}, "structure": {"cell": {"a": 4.533, "c": 11.679}, "sites": [["Sr", "2g", 0, 0.5, 0.2468], ["Zn", "1a", 0, 0, 0], ["Zn", "2g", 0, 0.5, 0.6394], ["In", "1c", 0.5, 0.5, 0.5], ["In", "1d", 0, 0, 0.5], ["In", "2g", 0, 0.5, 0.8656], ["Ga", "1b", 0.5, 0.5, 0]], "relaxed_in": "r²SCAN", "before_relaxation": {"source": "a calculated one from the Alexandria database", "space_group": "P-4m2", "cell": {"a": 4.615, "c": 11.659}, "sites": [["Sr", "2g", 0, 0.5, 0.2439], ["Zn", "1a", 0, 0, 0], ["Zn", "2g", 0, 0.5, 0.6399], ["In", "1c", 0.5, 0.5, 0.5], ["In", "1d", 0, 0, 0.5], ["In", "2g", 0, 0.5, 0.8669], ["Ga", "1b", 0.5, 0.5, 0]]}}, "notes_on_the_results": {"notes": ["The formation energy is relative to fcc Sr (ferromagnetic in r²SCAN, unlike the real metal; the moments lower that metal by about 8 meV per Sr atom), hcp Zn, tetragonal In and α-Ga.", "No lower state came from starting with parallel spins."]}, "run_times": {"relaxation_and_ground_state": ["The learned potential PET-MAD, first guess at the structure, which DFT may not use (10 atoms): 15 s on 4 vCPUs (AMD EPYC).", "r²SCAN single point, 5 runs (10 atoms): from 11 s (128 k-points, light settings) to 24 s (384 k-points) on 4 vCPUs (AMD EPYC), summing to 79 s.", "r²SCAN relaxation, 2 runs (10 atoms): 11 s (192 k-points, 4 steps) and 17 s (384 k-points, 5 steps) on 16 vCPUs (AMD EPYC).", "r²SCAN single point with band energies (10 atoms, 196 k-points, bands at 93 k-points): 13 s on 16 vCPUs (AMD EPYC).", "Together these used 17 vCPU-minutes."]}}